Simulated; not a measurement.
{"material": "ZnO with Se on 2.08% of the anion sites, stress-free", "wanted": "its permittivity, stiffness and piezoelectric constants", "series": ["ZnO with n Se on anion sites, in a cell of 48 formula units, stress-free: the number n changes"], "method": "Plane-wave PAW DFT in our DFT code, at 0 K, in a neutral periodic cell of 48 formula units, Zn48O47Se, with a smooth cutoff centred at 570 eV (510 in HSE06). Structures were searched with the learned potential PET-MAD, and relaxed on the forces of r²SCAN+rVV10. Vacancies and guest anions are on the lowest sites that a search of the stress-free phase found. The cell's a and c are relaxed, and it keeps its hexagonal shape. Values in r²SCAN, PBEsol, LDA and HSE06 are each relaxed again in that functional, on its own lattice. Gaps are between the last filled and the first empty level on four k-points that include Γ, after a search for lower electronic states. Optical permittivities and Born charges are by perturbation theory, on k-points that our DFT code refines. The ions' harmonic response, the stiffness and the Berry phases are by finite differences on a shifted 2×2×2 k-mesh, and in HSE06 on those four points.", "definitions": "Permittivities are relative and at fixed strain, stiffnesses are at fixed field, and piezoelectric constants are the proper ones. All are those of one domain, with no part from moving walls, hopping defects or a change of phase. Axis 3 is c, from a cation to the anion that it bonds along c, and the tensors are averaged about it. d33f = e33/C33 and e31f = e31 − e33·C13/C33 are a clamped film's, kt² = e33²/(e33² + ε₀·ε33·C33), and the sound speed is the longitudinal one at open circuit. The effective polar frequency is that at which one vibration with all the Born charges' strength would give the ions' part of the permittivity. The shifts are means along axis 3, for a field or a strain along it, and linearity is tested only there. Coordinations are Hoppe's effective ones.", "known_errors": ["Mean errors of r²SCAN+rVV10 against measurements at room temperature, with marks that were set beforehand: undoped wurtzites' stiffness, 5% on 15 values (mark 10%); undoped wurtzites' piezoelectric constants, 17% on 6 values (mark 20%); undoped wurtzites' static permittivity, 8% on 5 values (mark 15%); d33 in wurtzite alloys other than AlScN, 57% on 4 values (mark 30%), which misses; their gain in d33, 37% on 6 changes with doping (mark 50%); wurtzites' optical permittivity, 12% on 11 values (mark 10%) and 37% on 5 changes with doping (mark 50%), which misses.", "For ZnO and its alloys alone, the sizes were off by these amounts: static permittivity +12 to +18% (2 values); constants e +9 to +43% (3 values); constants d +71 to +122% (2 values); stiffness −19 to +14% (5 values); optical permittivity +13 to +20% (7 values).", "Most alloys' measured values are films' or resonators', and laboratories differ by up to about half, so that error may not all be the method's. Strained films, GaN's piezoelectric constants and hosts other than AlN, GaN and ZnO weren't checked against measurements.", "Against denser k-meshes, in three alloys, the semilocal permittivities, stiffnesses and e33 moved by 0.2% at most, and the shears' e by under 2%.", "In 8 polar cells VASP, along our DFT code's patterns of shifts, differed on average by 12.6% in the ions' part of ε33, 1.2% in e33 and 0.3% in C33.", "In 12 nitride alloys, the standard deviation between two or three quasi-random arrangements was 0 to 8% in e33, 1 to 12% in d33f and 0 to 5% in ε33."], "doubts": ["Some of these results are doubtful; see the notes after them."], "phases": {"wurtzite": {"static_permittivity_33": {"r²SCAN+rVV10": 9.77, "r²SCAN": 9.89, "PBEsol": 11.15, "LDA": 10.4, "HSE06": 9.28}, "static_permittivity_11": {"r²SCAN+rVV10": 8.91, "r²SCAN": 8.99, "PBEsol": 10.26, "LDA": 9.62, "HSE06": 8.3}, "optical_permittivity_33": {"r²SCAN+rVV10": 4.56, "r²SCAN": 4.51, "PBEsol": 5.48, "LDA": 5.27, "HSE06": 3.88}, "optical_permittivity_11": {"r²SCAN+rVV10": 4.49, "r²SCAN": 4.43, "PBEsol": 5.43, "LDA": 5.21, "HSE06": 3.81}, "e33_C_per_m2": {"r²SCAN+rVV10": 1.32, "r²SCAN": 1.25, "PBEsol": 1.23, "LDA": 1.31, "HSE06": 1.15}, "e31_C_per_m2": {"r²SCAN+rVV10": -0.65, "r²SCAN": -0.62, "PBEsol": -0.63, "LDA": -0.67, "HSE06": -0.55}, "e15_C_per_m2": {"r²SCAN+rVV10": -0.52, "r²SCAN": -0.49, "PBEsol": -0.49, "LDA": -0.52, "HSE06": -0.43}, "d33_pm_per_V": {"r²SCAN+rVV10": 12.5, "r²SCAN": 11.5, "PBEsol": 11.7, "LDA": 11.6, "HSE06": 9.8}, "d31_pm_per_V": {"r²SCAN+rVV10": -6.2, "r²SCAN": -5.7, "PBEsol": -5.9, "LDA": -5.9, "HSE06": -4.8}, "d15_pm_per_V": {"r²SCAN+rVV10": -14.3, "r²SCAN": -12.9, "PBEsol": -13.6, "LDA": -13.9, "HSE06": -10.1}, "d33f_pm_per_V": {"r²SCAN+rVV10": 6.01, "r²SCAN": 5.75, "PBEsol": 5.8, "LDA": 5.57, "HSE06": 5.33}, "e31f_C_per_m2": {"r²SCAN+rVV10": -1.34, "r²SCAN": -1.25, "PBEsol": -1.25, "LDA": -1.34, "HSE06": -1.09}, "thickness_coupling_kt2_percent": {"r²SCAN+rVV10": 8.4, "r²SCAN": 7.6, "PBEsol": 6.8, "LDA": 7.3, "HSE06": 6.9}, "C33_GPa": {"r²SCAN+rVV10": 219, "r²SCAN": 217, "PBEsol": 213, "LDA": 234, "HSE06": 215}, "C11_GPa": {"r²SCAN+rVV10": 207, "r²SCAN": 205, "PBEsol": 198, "LDA": 216, "HSE06": 208}, "C12_GPa": {"r²SCAN+rVV10": 130, "r²SCAN": 125, "PBEsol": 121, "LDA": 135, "HSE06": 118}, "C13_GPa": {"r²SCAN+rVV10": 115, "r²SCAN": 110, "PBEsol": 107, "LDA": 120, "HSE06": 102}, "C44_GPa": {"r²SCAN+rVV10": 36, "r²SCAN": 38, "PBEsol": 36, "LDA": 37, "HSE06": 42}, "sound_speed_along_c_km_per_s": {"r²SCAN+rVV10": 6.43, "r²SCAN": 6.41, "PBEsol": 6.3, "LDA": 6.5, "HSE06": 6.39}, "gap_eV": {"r²SCAN+rVV10": 1.08, "r²SCAN": 1.12, "PBEsol": 0.59, "LDA": 0.66, "HSE06": 2.16}, "lattice_constants_A": {"r²SCAN+rVV10": [3.239, 5.221], "r²SCAN": [3.25, 5.238], "PBEsol": [3.243, 5.238], "LDA": [3.201, 5.177], "HSE06": [3.264, 5.247]}, "what_explains_them_in_r²SCAN+rVV10": {"c_over_a": 1.612, "mean_u": 0.3795, "least_and_most_buckling_of_a_column_A": [0.43, 0.65], "volume_per_cation_site_A3": 23.73, "density_g_per_cm3": 5.787, "by_element": {"Zn": {"coordination": 3.9, "bond_A": 1.971, "bader_charge_e": 1.28, "born_charge_11_33_e": [2.09, 2.15], "shift_against_O_pm_per_MV_per_cm": 0.32, "shift_against_O_pm_per_percent_of_strain": 1.37}, "O": {"coordination": 4.0, "bond_A": 1.97, "bader_charge_e": -1.29, "born_charge_11_33_e": [-2.11, -2.16]}, "Se": {"coordination": 4.0, "bond_A": 2.336, "bader_charge_e": -0.88, "born_charge_11_33_e": [-1.32, -1.52], "shift_against_O_pm_per_MV_per_cm": 0.19, "shift_against_O_pm_per_percent_of_strain": -0.35}}, "vacancies'_and_guest_anions'_sites": [{"what": "Se", "bonded_sites": ["Zn", "Zn", "Zn", "Zn"]}], "effective_polar_frequency_11_33_per_cm": [399, 377], "ions'_part_of_the_permittivity_33": {"linear": 5.21, "between fields of ±1 MV/cm": 5.2}, "with_the_ions_clamped": {"e33_C_per_m2": -0.68, "C33_GPa": 308}, "ions'_part_of_e33_C_per_m2": {"linear": 1.99, "between strains of ±0.5%": 1.99}}}}, "changes": {"from": "ZnO, stress-free", "the wurtzite phase's static permittivity along c": {"r²SCAN+rVV10": 0.25, "r²SCAN": 0.24, "PBEsol": 0.29, "LDA": 0.29, "HSE06": 0.24, "methods_agree_on_the_sign": "yes"}, "the wurtzite phase's e33, in C/m²": {"r²SCAN+rVV10": -0.01, "r²SCAN": -0.01, "PBEsol": -0.02, "LDA": -0.01, "HSE06": -0.01, "methods_agree_on_the_sign": "too close to tell"}, "the wurtzite phase's d33 with its plane clamped, in pm/V": {"r²SCAN+rVV10": 0.06, "r²SCAN": 0.04, "PBEsol": 0.05, "LDA": 0.06, "HSE06": 0.03, "methods_agree_on_the_sign": "too close to tell"}, "the wurtzite phase's thickness coupling kt², in %": {"r²SCAN+rVV10": -0.2, "r²SCAN": -0.2, "PBEsol": -0.1, "LDA": -0.2, "HSE06": -0.2, "methods_agree_on_the_sign": "too close to tell"}, "the wurtzite phase's C33, in GPa": {"r²SCAN+rVV10": -4, "r²SCAN": -4, "PBEsol": -4, "LDA": -5, "HSE06": -4, "methods_agree_on_the_sign": "yes"}}, "r²SCAN+rVV10_structure_of_the_wurtzite_phase": {"cell_A": [[9.718, 0.0, 0.0], [0.0, 11.222, 0.0], [0.0, 0.0, 10.443]], "fractional_positions": {"Zn": "0.0000 0.0011 0.0010; 0.1680 0.2517 0.9999; 0.0000 0.1695 0.2485; 0.1929 0.4017 0.2628; 0.0000 0.0002 0.5013; 0.1670 0.2446 0.5021; 0.0000 0.1657 0.7535; 0.1695 0.4146 0.7382; 0.0000 0.5002 0.9603; 0.1642 0.7503 0.9999; 0.0000 0.6969 0.2625; 0.1691 0.9246 0.2508; 0.0000 0.5007 0.4930; 0.1716 0.7534 0.5015; 0.0000 0.6705 0.7381; 0.1670 0.9179 0.7519; 0.3343 0.9991 0.9997; 0.5000 0.2500 0.0004; 0.3390 0.1614 0.2516; 0.5000 0.4152 0.2511; 0.3350 0.9996 0.5024; 0.5000 0.2504 0.5025; 0.3345 0.1660 0.7522; 0.5000 0.4167 0.7529; 0.3312 0.4985 0.9994; 0.5000 0.7484 0.0012; 0.3309 0.6661 0.2478; 0.5000 0.9114 0.2513; 0.3368 0.5026 0.5022; 0.5000 0.7489 0.5005; 0.3338 0.6672 0.7531; 0.5000 0.9153 0.7508; 0.6657 0.9991 0.9997; 0.8320 0.2517 0.9999; 0.6610 0.1614 0.2516; 0.8071 0.4017 0.2628; 0.6650 0.9996 0.5024; 0.8330 0.2446 0.5021; 0.6655 0.1660 0.7522; 0.8305 0.4146 0.7382; 0.6688 0.4985 0.9994; 0.8358 0.7503 0.0000; 0.6691 0.6661 0.2478; 0.8309 0.9246 0.2508; 0.6632 0.5026 0.5022; 0.8284 0.7534 0.5015; 0.6662 0.6672 0.7531; 0.8330 0.9179 0.7519", "O": "0.0000 0.0022 0.1904; 0.1732 0.2422 0.1897; 0.0000 0.1662 0.4383; 0.1717 0.4133 0.4496; 0.0000 0.9997 0.6905; 0.1668 0.2457 0.6900; 0.0000 0.1682 0.9425; 0.1718 0.4135 0.9272; 0.1707 0.7595 0.1896; 0.0000 0.6732 0.4493; 0.1674 0.9193 0.4402; 0.0000 0.5004 0.6861; 0.1706 0.7524 0.6896; 0.0000 0.6726 0.9272; 0.1664 0.9179 0.9406; 0.3381 0.9983 0.1888; 0.5000 0.2498 0.1901; 0.3353 0.1655 0.4407; 0.5000 0.4160 0.4402; 0.3343 0.9999 0.6911; 0.5000 0.2506 0.6913; 0.3341 0.1659 0.9408; 0.5000 0.4165 0.9413; 0.3390 0.4996 0.1889; 0.5000 0.7469 0.1901; 0.3335 0.6670 0.4379; 0.5000 0.9154 0.4408; 0.3363 0.5020 0.6900; 0.5000 0.7493 0.6899; 0.3319 0.6663 0.9421; 0.5000 0.9146 0.9397; 0.6619 0.9983 0.1888; 0.8268 0.2422 0.1897; 0.6647 0.1655 0.4407; 0.8283 0.4134 0.4496; 0.6657 0.9999 0.6911; 0.8333 0.2457 0.6900; 0.6659 0.1659 0.9408; 0.8282 0.4135 0.9272; 0.6610 0.4996 0.1889; 0.8293 0.7595 0.1896; 0.6665 0.6669 0.4379; 0.8326 0.9193 0.4402; 0.6637 0.5020 0.6900; 0.8294 0.7524 0.6896; 0.6681 0.6663 0.9421; 0.8336 0.9179 0.9406", "Se": "0.0000 0.5015 0.1857"}}, "notes_on_the_results": {"doubts": ["In PBEsol the wurtzite phase's gap is under 0.6 eV, where a functional's error in the gap can weigh heavily on the responses."]}, "run_times": ["one phase's search with PET-MAD, and its r²SCAN+rVV10 relaxations in our DFT code, 2 runs (96 atoms): 142 to 179 s each on 8 vCPUs (AMD EPYC, Intel Xeon).", "r²SCAN+rVV10 relaxations and responses to fields and strains, for 1 phase, in our DFT code (96 atoms): 122 s on one H100.", "the phases relaxed again in r²SCAN, in our DFT code, with steps from PET-MAD (96 atoms): 52 s on 8 vCPUs (AMD EPYC).", "r²SCAN relaxations and responses to fields and strains, for 1 phase, in our DFT code (96 atoms): 87 s on one H100.", "the phases relaxed again in PBEsol, in our DFT code, with steps from PET-MAD (96 atoms): 82 s on 8 vCPUs (Intel Xeon).", "PBEsol relaxations and responses to fields and strains, for 1 phase, in our DFT code (96 atoms): 76 s on one H100.", "the phases relaxed again in LDA, in our DFT code, with steps from PET-MAD (96 atoms): 42 s on 8 vCPUs (AMD EPYC).", "LDA relaxations and responses to fields and strains, for 1 phase, in our DFT code (96 atoms): 66 s on one H100.", "HSE06 relaxations and responses to fields and strains, for 1 phase, in our DFT code (96 atoms): 240 s on one H100."]}